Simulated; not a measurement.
{"formula": "C7H5KOS", "space_group": "C2/c", "property": "Bader charges", "method": {"name": "r²SCAN+rVV10, with Bader's analysis of the density", "program": "our DFT code", "known_error": "In our tests on over 100 crystals, our DFT code's and VASP's mean charges of an element differed by 0.01 e in the median, and by about 0.3 e at most, in perchlorates, where our DFT code's match a calculation with all the electrons."}, "notes": ["Sites are numbered by element in the order of the structure's list, and are given only where an element's atoms differ by 0.05 e or more.", "A Bader charge is not an oxidation state: in a salt it's usually smaller, and in an alloy it also counts how the atoms share the space.", "Our own script averages the atoms' charges, and gives any maximum of the density on a bond between two like atoms of a non-metal or metalloid to those atoms.", "The remaining notes are on the crystal's structure and ground state.", "The gap in r²SCAN+rVV10 is typically 20 to 30% too narrow, by our tests."], "values": {"mean_charges_e": {"K": 0.85, "H": 0.06, "C": 0.08, "O": -1.26, "S": -0.45}, "charges_of_unlike_sites_e": {"H1": 0.09, "H2": 0.07, "H3": 0.04, "H4": 0.04, "H5": 0.04, "C1": 0.79, "C2": -0.02, "C3": -0.04, "C4": -0.04, "C5": -0.04, "C6": -0.03, "C7": -0.05}, "mean_basin_volumes_Å3": {"K": 20.6, "H": 6.9, "C": 10.8, "O": 16.7, "S": 30.8}}, "structure": {"cell": {"a": 30.821, "b": 4.013, "c": 11.699, "beta": 98.32}, "sites": [["K", "8f", 0.0409, 0.1399, 0.1361], ["H", "8f", 0.1144, 0.4316, 0.7409], ["H", "8f", 0.1514, 0.0906, 0.5675], ["H", "8f", 0.1844, 0.4027, 0.1803], ["H", "8f", 0.2228, 0.0669, 1.0094], ["H", "8f", 0.2395, 0.087, 0.3149], ["C", "8f", 0.0861, 0.4291, 0.4501], ["C", "8f", 0.1281, 0.3371, 0.4079], ["C", "8f", 0.1377, 0.4236, 0.2989], ["C", "8f", 0.1592, 0.1586, 0.4831], ["C", "8f", 0.1775, 0.3322, 0.2654], ["C", "8f", 0.199, 0.0702, 0.45], ["C", "8f", 0.2083, 0.1563, 0.3409], ["O", "8f", 0.0819, 0.3536, 0.551], ["S", "8f", 0.0451, 0.3681, 0.8594]], "relaxed_in": "r²SCAN+rVV10", "starting_structure": "a measured one from the Crystallography Open Database"}, "ground_state": {"method": "r²SCAN+rVV10", "program": "our DFT code", "energy_above_hull_meV_per_atom": 159, "magnetic_order": "none"}, "notes_on_the_results": {"notes": ["The remaining notes are on the crystal's structure and ground state.", "Its volume ends 5% smaller than in the measured structure from which it began. The calculation leaves out thermal and zero-point expansion."]}, "run_times": {"this_property": ["Our DFT code, r²SCAN+rVV10 single point with Bader charges (60 atoms, 60 k-points): 31 s on 16 vCPUs (AMD EPYC)."]}}